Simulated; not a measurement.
{"title": "Electromigration barriers: the Pt adatom on Pt2Si(110)", "crystal": {"formula": "Pt2Si", "structure": "space group I4/mmm", "space group": "I4/mmm (139)", "r²SCAN conventional cell's edges in Å, and its angles": [3.944, 3.944, 5.959, 90.0, 90.0, 90.0]}, "face": "An ideal cut, bare and relaxed, with no search for a reconstruction or segregation. It has Si outermost. Of this plane's 2 ideal cuts it's the lowest in r²SCAN, at the exact composition. Those cuts are all between whole layers. A face with only part of its top layer wasn't among them, and can be lower.", "method": "Plane-wave PAW DFT, in a periodic slab of 240 atoms, 8.3 Å thick, with its lowest layers held, about 15 Å of vacuum and a dipole correction, at the perfect crystal's lattice at 0 K, with no spin–orbit coupling or zero-point energy. The learned potential PET-MAD proposed the starting structures, and gives none of the values. Structures and vibrations are r²SCAN's, without spin, with 0.25 eV of Gaussian smearing and k-points about 0.15 Å⁻¹ apart. Energies are single points on an interpolated mesh that is twice as fine, extrapolated from 0.15 eV of smearing to none, each with a search for lower electronic and magnetic states at 0.28 Å⁻¹. PBEsol and RPBE take those structures, scaled to their own volumes of the crystal. The smooth cutoff's middle is 570 eV in r²SCAN and 360 eV in the others. In our usual cell, of 80 sites, the defect came too near its own image, so the whole search was repeated in this wider one. The runs below include every cell's, and our tests of size began from the usual cells. The chemical potentials come from a bulk cell of 96 sites. The vibrations of form 2, form 3 and the saddle of hop 3 were run separately, in 348 minutes on an H100, and aren't among its listed runs.", "lab_check": "This method missed its lab check. The main method differed from 11 measured barriers of a metal's own adatom, on faces of Al, Cu, Ir, Rh and W, by 22% on average (9 too high), and gave no value for 1 more. Our limit for passing is 20%. Vacancies, formation energies and compounds' faces are unchecked.", "our_tests": "In r²SCAN, on pure metals, larger slabs moved 47 defects' easiest barriers on average by 5% of their mean size (0.29 eV at most, and 8 by over 10%), their formation energies by 10% (0.22 eV, and 22), and 39 activation energies by 4% (0.28 eV, and 7). Denser k-points moved barriers and activation energies by under 1% on average, and δD's prefactor by up to twofold. Compounds' faces weren't tested so. A search can miss a lower form or route. ", "about": "As this defect travels it carries 1 Pt atom with it. A migration barrier is the highest saddle of the lowest route found on which the defect advances without end, over the lowest form that has the same atoms, which needn't lie on that route. How much it carries depends on its number too, so the activation energy adds its formation energy, with atoms taken from or given to the bulk. That is an effective energy at 300 °C, with the chemical potentials that the bulk's single defects set at the exact composition. δD is its number per area in equilibrium, with its vibrations' entropy, times its diffusion coefficient and an atom's volume, on a terrace with no steps or thermal expansion. Neither δD nor the activation energy is given where it forms for under 0.15 eV in this slab, since a face with so cheap a defect wouldn't stay as it was cut. Rates are from classical harmonic transition-state theory, with the forms in equilibrium with each other, and are poor for barriers under about 0.15 eV. All methods use r²SCAN's vibrations of all the free atoms, in which any mode under 0.4 THz counts as that, but for a saddle's unstable one. Diffusion is that of a walk on the listed hops. A hop with no prefactor of its own takes that of r²SCAN's limiting one, and a form with no vibrations of its own takes the entropy of r²SCAN's lowest. The walk's count of parallel paths can be threefold off. The temperatures stand for a working chip, an accelerated test and the hottest step in making its wiring, at zero pressure. The current's force isn't calculated here. Lengths are in Å, volumes in Å³, charges in e and moments in μB. Bader charges are rough, and are left out where the program found their basins unstable.", "search": {"about": "The potential tried the extra atom's hops, alone and in exchange with a neighbour. The defect could have at most two further misplaced atoms or empty sites, within about 5 Å, and no deeper than 1.6 Å. That width left out its displaced neighbours. A second search, from another seed, went on from the first. It sought no saddle over 7 eV. r²SCAN screened the likely hops by single points, and refined the lowest routes by climbing-image elastic bands.", "on the potential": {"forms": 6, "elastic bands": 143}, "in r²SCAN": {"single points": 9, "relaxations": 5, "elastic bands": 4}}, "effective formation energy of its lowest form, eV": {"r²SCAN": 0.73, "PBEsol": 0.82, "RPBE": 0.59, "spread": "0.24 eV, or 33% of their mean size"}, "supercell": [[20.675, 4.0721, 0.0], [5.4303, 20.3605, 0.0], [0.0, 0.0, 23.0]], "top layers of the clean face, in r²SCAN": {"Si": {"mean Bader charge": 1.17}, "Pt": {"mean Bader charge": -0.97}}, "forms, with energies over each method's lowest": [{"form": 1, "energy, eV": {"r²SCAN": 0.0, "PBEsol": 0.0, "RPBE": 0.0}, "in r²SCAN": {"parts": [{"part": "Pt adatom", "height over the top": -0.49, "straight beneath": "no atom", "neighbours": {"Si": "2 at 2.38, 1 at 2.43, 1 at 2.93", "Pt": "1 at 2.72, 1 at 2.78, 1 at 2.83, 1 at 2.92"}, "Bader charge": -0.86}], "dumbbell": "Pt and Pt share Pt's site, 2.83 Å apart.", "other atoms far off any site, with that distance": [["Pt", 1.6], ["Pt", 1.18], ["Pt", 1.18]], "structure": {"elements, in order": "Si48Pt48Si48Pt97", "positions": [[2.1754, 2.0361, 6.5], [0.0, 0.0, 9.2887], [6.5263, 6.1082, 6.5], [4.3509, 4.0721, 9.2887], [6.7962, 10.1803, 6.5], [4.6207, 8.1442, 9.2887], [7.066, 14.2524, 6.5], [4.8906, 12.2163, 9.2887], [7.3359, 18.3245, 6.5], [5.1604, 16.2884, 9.2887], [10.6074, 6.1082, 6.5], [8.4319, 4.0721, 9.2887], [10.8772, 10.1803, 6.5], [8.7018, 8.1442, 9.2887], [11.1471, 14.2524, 6.5], [8.9716, 12.2163, 9.2887], [11.4169, 18.3245, 6.5], [9.2415, 16.2884, 9.2887], [6.2565, 2.0361, 6.5], [9.5113, 20.3605, 9.2887], [14.6884, 6.1082, 6.5], [12.513, 4.0721, 9.2887], [14.9583, 10.1803, 6.5], [12.7828, 8.1442, 9.2887], [15.2281, 14.2524, 6.5], [13.0527, 12.2163, 9.2887], [15.498, 18.3245, 6.5], [13.3225, 16.2884, 9.2887], [10.3375, 2.0361, 6.5], [13.5924, 20.3605, 9.2887], [18.7695, 6.1082, 6.5], [16.594, 4.0721, 9.2887], [19.0393, 10.1803, 6.5], [16.8639, 8.1442, 9.2887], [19.3092, 14.2524, 6.5], [17.1337, 12.2163, 9.2887], [19.579, 18.3245, 6.5], [17.4036, 16.2884, 9.2887], [19.8489, 22.3966, 6.5], [17.6734, 20.3605, 9.2887], [2.4453, 6.1082, 6.5], [20.9449, 8.1442, 9.2887], [2.7151, 10.1803, 6.5], [21.2147, 12.2163, 9.2887], [23.66, 18.3245, 6.5], [21.4846, 16.2884, 9.2887], [23.9299, 22.3966, 6.5], [21.7545, 20.3605, 9.2887], [20.81, 6.1082, 7.8943], [7.4708, 20.3605, 7.8943], [4.4858, 6.1082, 7.8943], [6.3914, 4.0721, 7.8943], [4.7557, 10.1803, 7.8943], [6.6613, 8.1442, 7.8943], [5.0255, 14.2524, 7.8943], [6.9311, 12.2163, 7.8943], [5.2954, 18.3245, 7.8943], [7.201, 16.2884, 7.8943], [8.5669, 6.1082, 7.8943], [10.4724, 4.0721, 7.8943], [8.8367, 10.1803, 7.8943], [10.7423, 8.1442, 7.8943], [9.1066, 14.2524, 7.8943], [11.0122, 12.2163, 7.8943], [9.3764, 18.3245, 7.8943], [11.282, 16.2884, 7.8943], [4.216, 2.0361, 7.8943], [11.5519, 20.3605, 7.8943], [12.6479, 6.1082, 7.8943], [14.5535, 4.0721, 7.8943], [12.9177, 10.1803, 7.8943], [14.8233, 8.1442, 7.8943], [13.1876, 14.2524, 7.8943], [15.0932, 12.2163, 7.8943], [13.4574, 18.3245, 7.8943], [15.363, 16.2884, 7.8943], [8.297, 2.0361, 7.8943], [15.6329, 20.3605, 7.8943], [16.7289, 6.1082, 7.8943], [18.6345, 4.0721, 7.8943], [16.9988, 10.1803, 7.8943], [18.9044, 8.1442, 7.8943], [17.2686, 14.2524, 7.8943], [19.1742, 12.2163, 7.8943], [17.5385, 18.3245, 7.8943], [19.4441, 16.2884, 7.8943], [17.8083, 22.3966, 7.8943], [19.7139, 20.3605, 7.8943], [21.0798, 10.1803, 7.8943], [2.3104, 4.0721, 7.8943], [21.3497, 14.2524, 7.8943], [2.5802, 8.1442, 7.8943], [21.6195, 18.3245, 7.8943], [23.5251, 16.2884, 7.8943], [21.8894, 22.3966, 7.8943], [23.795, 20.3605, 7.8943], [2.2205, 2.082, 12.0859], [-0.191, 0.1287, 14.5433], [6.564, 6.1348, 12.1475], [4.5153, 4.1995, 14.9933], [6.7789, 10.1659, 12.1485], [4.6619, 8.1979, 14.9607], [7.0302, 14.2513, 12.1632], [4.8678, 12.1993, 14.9101], [7.3256, 18.3354, 12.211], [5.0944, 16.1831, 14.8999], [10.5923, 6.0923, 12.1599], [8.4665, 4.0799, 14.9272], [10.8353, 10.1305, 12.1549], [8.6887, 8.1125, 14.9275], [11.1236, 14.2123, 12.1679], [8.9056, 12.1546, 14.8543], [11.4764, 18.3345, 12.1513], [9.29, 16.2171, 14.7414], [6.3088, 2.0698, 12.1705], [9.3363, 20.4692, 14.5008], [14.6363, 6.0744, 12.1704], [12.4789, 4.0646, 14.9274], [14.8984, 10.1698, 12.1511], [12.7745, 8.1013, 14.8403], [15.2509, 14.292, 12.1684], [12.9914, 12.2064, 14.7394], [15.5397, 18.3741, 12.1549], [13.3832, 16.2972, 14.7384], [10.3528, 2.0521, 12.1598], [13.6009, 20.4032, 14.8394], [18.7247, 6.0625, 12.0859], [16.4299, 3.9448, 14.9935], [19.0493, 10.1696, 12.2111], [17.0393, 8.0353, 14.5008], [19.345, 14.2536, 12.1632], [17.0846, 12.2874, 14.7403], [19.5964, 18.3391, 12.1484], [17.4696, 16.3501, 14.8535], [19.8114, 22.3702, 12.1474], [17.6867, 20.3924, 14.9269], [2.5365, 6.2058, 12.1182], [21.1361, 8.016, 14.5435], [2.7294, 10.2122, 12.1462], [21.2807, 12.3223, 14.8995], [23.6461, 18.2929, 12.1462], [21.5077, 16.3059, 14.9096], [23.8388, 22.2993, 12.1182], [21.7135, 20.3072, 14.9606], [7.4686, 20.3625, 10.8103], [20.8101, 6.1082, 10.8043], [7.2813, 19.483, 14.3655], [6.4071, 4.0874, 10.7394], [4.5233, 6.1273, 10.7278], [4.5952, 6.2132, 13.625], [6.4722, 4.1388, 13.6122], [6.669, 8.1518, 10.7379], [4.7615, 10.1869, 10.7382], [4.7578, 10.1837, 13.6211], [6.6679, 8.1496, 13.6318], [6.9255, 12.2142, 10.7423], [5.0204, 14.2507, 10.7387], [4.9908, 14.1954, 13.6026], [6.8704, 12.1597, 13.6016], [7.2034, 16.302, 10.764], [5.2997, 18.3285, 10.7524], [5.0686, 18.1289, 13.6016], [7.1471, 16.2627, 13.6276], [10.4725, 4.0722, 10.7426], [8.5715, 6.1089, 10.7379], [8.5727, 6.104, 13.6276], [10.4727, 4.0723, 13.6219], [10.7293, 8.1248, 10.7437], [8.8209, 10.1734, 10.741], [8.7762, 10.1092, 13.6124], [10.6945, 8.0956, 13.6222], [10.9981, 12.1985, 10.7388], [9.0929, 14.2483, 10.7433], [9.0313, 14.1696, 13.5826], [10.9172, 12.1344, 13.5772], [11.281, 16.2846, 10.727], [9.3794, 18.3379, 10.7318], [9.4899, 18.2156, 13.5285], [11.3501, 16.2447, 13.5318], [11.5655, 20.3739, 10.7435], [4.2465, 2.0477, 10.7392], [4.327, 2.2034, 13.6004], [11.5576, 20.4118, 13.6009], [14.5379, 4.057, 10.7394], [12.6333, 6.0998, 10.7428], [12.6063, 6.0682, 13.6115], [14.4731, 4.0056, 13.6122], [14.8096, 8.1307, 10.7435], [12.8917, 10.1673, 10.7366], [12.8588, 10.112, 13.5818], [14.8174, 8.0925, 13.6013], [15.094, 12.2199, 10.727], [13.1875, 14.2523, 10.7377], [13.1868, 14.2516, 13.552], [15.0239, 12.259, 13.5318], [15.3769, 16.306, 10.7389], [13.4832, 18.3373, 10.7366], [13.516, 18.392, 13.5817], [15.4577, 16.3699, 13.577], [15.6459, 20.3799, 10.7437], [8.3117, 2.0444, 10.7428], [8.3389, 2.0763, 13.6114], [15.6809, 20.4093, 13.6218], [18.6243, 4.0425, 10.7419], [16.6987, 6.0967, 10.7391], [16.618, 5.9408, 13.6003], [18.3738, 3.8516, 13.6012], [18.9067, 8.1424, 10.8104], [16.9957, 10.1668, 10.7318], [16.8844, 10.2883, 13.5285], [19.094, 9.0222, 14.3657], [19.1718, 12.2028, 10.764], [17.282, 14.2563, 10.7434], [17.3436, 14.335, 13.5823], [19.228, 12.2422, 13.6275], [19.4496, 16.2906, 10.7422], [17.5542, 18.3313, 10.7409], [17.5991, 18.3957, 13.6121], [19.505, 16.3455, 13.6013], [19.7063, 20.3531, 10.7379], [17.8038, 22.3959, 10.7378], [17.8029, 22.4011, 13.6275], [19.7076, 20.3555, 13.6316], [2.3207, 4.102, 10.7419], [21.0755, 10.1764, 10.7524], [21.3068, 10.3762, 13.6017], [2.5713, 4.2929, 13.6013], [2.5952, 8.1756, 10.7268], [21.3549, 14.2542, 10.7387], [21.3847, 14.3098, 13.6023], [2.6721, 8.2431, 13.6213], [23.5252, 16.2885, 10.7328], [21.6138, 18.3179, 10.7382], [21.6177, 18.3215, 13.6209], [23.5254, 16.2887, 13.6155], [23.78, 20.3292, 10.7267], [21.852, 22.3775, 10.7278], [21.7802, 22.2919, 13.6249], [23.7033, 20.2621, 13.6212], [22.2072, 5.8999, 14.3405], [19.4126, 6.3168, 14.3408]]}}}, {"form": 2, "energy, eV": {"r²SCAN": 0.01, "PBEsol": 0.07, "RPBE": 0.01}, "in r²SCAN": {"parts": [{"part": "Pt adatom", "height over the top": -0.48, "straight beneath": "no atom", "neighbours": {"Si": "1 at 2.38, 1 at 2.40, 2 at 2.52", "Pt": "2 at 2.83, 2 at 2.92"}}], "dumbbell": "Pt and Pt share Pt's site, 2.83 Å apart.", "other atoms far off any site, with that distance": [["Pt", 1.42], ["Pt", 1.41], ["Pt", 1.01], ["Pt", 1.01]], "its vibrations' entropy over form 1's, in k": 0.2, "its share of these defects at 300 °C": 0.41}}, {"form": 3, "energy, eV": {"PBEsol": 0.02, "RPBE": 0.22}, "in r²SCAN": {"parts": [{"part": "Pt adatom", "height over the top": 0.7, "straight beneath": "no atom", "neighbours": {"Si": "1 at 2.38, 2 at 2.60", "Pt": "2 at 2.73, 2 at 3.08"}}], "its vibrations' entropy over form 1's, in k": 3.6, "its share of these defects at 300 °C": 0.14}}, {"form": 4, "energy, eV": {"PBEsol": 0.28, "RPBE": 0.14}, "in r²SCAN": {"parts": [{"part": "Pt adatom", "height over the top": 1.31, "straight beneath": "Pt, 2.7 down", "neighbours": {"Si": "2 at 2.29", "Pt": "1 at 2.69"}}]}}], "hops, with energies likewise": [{"hop": 1, "from form": 1, "to form": 2, "moves": ["Pt goes 1.0 Å, from Pt's site to off the sites"], "saddle, eV": {"r²SCAN": 0.03, "PBEsol": 0.05, "RPBE": 0.02}, "r²SCAN Vineyard prefactor from form 1, THz": 0.65}, {"hop": 2, "from form": 3, "to form": 4, "moves": ["Pt goes 1.81 Å"], "saddle, eV": {"r²SCAN": 0.34, "PBEsol": 0.32}, "r²SCAN Vineyard prefactor from form 1, THz": 4.3}, {"hop": 3, "from form": 3, "to form": 3, "moves": ["Pt goes 1.0 Å"], "saddle, eV": {"r²SCAN": 0.3, "PBEsol": -0.01, "RPBE": 0.3}, "r²SCAN Vineyard prefactor from form 1, THz": 110.0}], "directions": {"along [-110]": {"the hops in one period of r²SCAN's route, each in some orientation and sense": [1, 1, 1, 1], "limiting hop": {"r²SCAN": 1, "PBEsol": 1, "RPBE": 1}, "migration barrier, eV": {"r²SCAN": 0.03, "PBEsol": 0.05, "RPBE": 0.02, "spread": "0.03 eV"}, "activation energy, with its formation, eV": {"r²SCAN": 0.76, "RPBE": 0.6}, "rates": {"r²SCAN unstable mode, i THz": 0.5, "r²SCAN Vineyard prefactor from form 1, in the fixed cell, THz": 0.65, "log10 of the passages over one such saddle each way, per second, over the number of defects in the lowest form": {"100 °C": {"r²SCAN": 11.4, "PBEsol": 11.2, "RPBE": 11.6, "spread": 0.4}, "300 °C": {"r²SCAN": 11.5, "PBEsol": 11.4, "RPBE": 11.7, "spread": 0.3}, "400 °C": {"r²SCAN": 11.6, "PBEsol": 11.5, "RPBE": 11.7, "spread": 0.2}}}, "log10 of the defect's own diffusion coefficient at 300 °C, in cm²/s": {"r²SCAN": -4.2, "PBEsol": -5.4, "RPBE": -4.1}, "log10 of δD, in cm³/s": {"100 °C": {"r²SCAN": -20.9, "PBEsol": -22.4, "RPBE": -18.9, "spread": 3.5}, "300 °C": {"r²SCAN": -17.4, "PBEsol": -18.3, "RPBE": -16.0, "spread": 2.3}, "400 °C": {"r²SCAN": -16.4, "PBEsol": -17.2, "RPBE": -15.2, "spread": 2.0}}, "doubts": ["Some of these results are doubtful; see the notes after them."], "limiting saddle, in r²SCAN": {"moving atoms": [{"element": "Pt", "off the straight line": 0.18, "neighbours": {"Si": "1 at 2.30, 1 at 2.32, 1 at 2.36", "Pt": "2 at 2.70, 1 at 2.76"}, "Bader charge": -1.21}], "structure": {"elements, in order": "Si48Pt48Si48Pt97", "positions": [[2.1754, 2.0361, 6.5], [0.0, 0.0, 9.2887], [6.5263, 6.1082, 6.5], [4.3509, 4.0721, 9.2887], [6.7962, 10.1803, 6.5], [4.6207, 8.1442, 9.2887], [7.066, 14.2524, 6.5], [4.8906, 12.2163, 9.2887], [7.3359, 18.3245, 6.5], [5.1604, 16.2884, 9.2887], [10.6074, 6.1082, 6.5], [8.4319, 4.0721, 9.2887], [10.8772, 10.1803, 6.5], [8.7018, 8.1442, 9.2887], [11.1471, 14.2524, 6.5], [8.9716, 12.2163, 9.2887], [11.4169, 18.3245, 6.5], [9.2415, 16.2884, 9.2887], [6.2565, 2.0361, 6.5], [9.5113, 20.3605, 9.2887], [14.6884, 6.1082, 6.5], [12.513, 4.0721, 9.2887], [14.9583, 10.1803, 6.5], [12.7828, 8.1442, 9.2887], [15.2281, 14.2524, 6.5], [13.0527, 12.2163, 9.2887], [15.498, 18.3245, 6.5], [13.3225, 16.2884, 9.2887], [10.3375, 2.0361, 6.5], [13.5924, 20.3605, 9.2887], [18.7695, 6.1082, 6.5], [16.594, 4.0721, 9.2887], [19.0393, 10.1803, 6.5], [16.8639, 8.1442, 9.2887], [19.3092, 14.2524, 6.5], [17.1337, 12.2163, 9.2887], [19.579, 18.3245, 6.5], [17.4036, 16.2884, 9.2887], [19.8489, 22.3966, 6.5], [17.6734, 20.3605, 9.2887], [2.4453, 6.1082, 6.5], [20.9449, 8.1442, 9.2887], [2.7151, 10.1803, 6.5], [21.2147, 12.2163, 9.2887], [23.66, 18.3245, 6.5], [21.4846, 16.2884, 9.2887], [23.9299, 22.3966, 6.5], [21.7545, 20.3605, 9.2887], [20.81, 6.1082, 7.8943], [7.4708, 20.3605, 7.8943], [4.4858, 6.1082, 7.8943], [6.3914, 4.0721, 7.8943], [4.7557, 10.1803, 7.8943], [6.6613, 8.1442, 7.8943], [5.0255, 14.2524, 7.8943], [6.9311, 12.2163, 7.8943], [5.2954, 18.3245, 7.8943], [7.201, 16.2884, 7.8943], [8.5669, 6.1082, 7.8943], [10.4724, 4.0721, 7.8943], [8.8367, 10.1803, 7.8943], [10.7423, 8.1442, 7.8943], [9.1066, 14.2524, 7.8943], [11.0122, 12.2163, 7.8943], [9.3764, 18.3245, 7.8943], [11.282, 16.2884, 7.8943], [4.216, 2.0361, 7.8943], [11.5519, 20.3605, 7.8943], [12.6479, 6.1082, 7.8943], [14.5535, 4.0721, 7.8943], [12.9177, 10.1803, 7.8943], [14.8233, 8.1442, 7.8943], [13.1876, 14.2524, 7.8943], [15.0932, 12.2163, 7.8943], [13.4574, 18.3245, 7.8943], [15.363, 16.2884, 7.8943], [8.297, 2.0361, 7.8943], [15.6329, 20.3605, 7.8943], [16.7289, 6.1082, 7.8943], [18.6345, 4.0721, 7.8943], [16.9988, 10.1803, 7.8943], [18.9044, 8.1442, 7.8943], [17.2686, 14.2524, 7.8943], [19.1742, 12.2163, 7.8943], [17.5385, 18.3245, 7.8943], [19.4441, 16.2884, 7.8943], [17.8083, 22.3966, 7.8943], [19.7139, 20.3605, 7.8943], [21.0798, 10.1803, 7.8943], [2.3104, 4.0721, 7.8943], [21.3497, 14.2524, 7.8943], [2.5802, 8.1442, 7.8943], [21.6195, 18.3245, 7.8943], [23.5251, 16.2884, 7.8943], [21.8894, 22.3966, 7.8943], [23.795, 20.3605, 7.8943], [2.2276, 2.0888, 12.0839], [-0.2162, 0.2275, 14.523], [6.5767, 6.1407, 12.1549], [4.5233, 4.1994, 14.9885], [6.7893, 10.173, 12.155], [4.6985, 8.2102, 14.9862], [7.0252, 14.246, 12.1598], [4.8858, 12.2123, 14.9437], [7.308, 18.3315, 12.2111], [5.0863, 16.2061, 14.9055], [10.5802, 6.0841, 12.1629], [8.4705, 4.0844, 14.9457], [10.8255, 10.1239, 12.1643], [8.6889, 8.1196, 14.9534], [11.1135, 14.2148, 12.1618], [8.9099, 12.1589, 14.873], [11.4593, 18.3372, 12.1637], [9.268, 16.2108, 14.7513], [6.3144, 2.0768, 12.175], [9.3579, 20.4632, 14.4908], [14.5959, 6.0273, 12.1493], [12.4698, 4.0317, 14.9675], [14.8341, 10.1491, 12.1197], [12.7257, 8.0698, 14.8917], [15.2563, 14.2715, 12.178], [12.9748, 12.2029, 14.7459], [15.54, 18.3587, 12.1562], [13.3693, 16.2899, 14.7265], [10.3554, 2.0455, 12.1605], [13.6123, 20.4011, 14.8358], [18.7168, 6.0557, 12.0793], [16.4285, 3.9059, 15.0103], [19.0528, 10.2347, 12.1295], [17.1446, 7.8985, 14.4531], [19.3817, 14.295, 12.169], [17.2018, 12.1064, 14.4595], [19.6, 18.3406, 12.1552], [17.474, 16.3169, 14.8389], [19.8067, 22.3549, 12.1487], [17.6875, 20.3714, 14.9343], [2.5734, 6.223, 12.1128], [21.0807, 8.1318, 14.4789], [2.7642, 10.2332, 12.1512], [21.3773, 12.3701, 14.964], [23.6498, 18.3031, 12.1507], [21.5266, 16.3305, 14.941], [23.8422, 22.3075, 12.1288], [21.7158, 20.3124, 14.9693], [7.468, 20.3663, 10.8117], [20.8066, 6.1088, 10.8066], [7.2628, 19.5804, 14.3016], [6.412, 4.0899, 10.7422], [4.5421, 6.1349, 10.7265], [4.6204, 6.2254, 13.6346], [6.486, 4.1425, 13.6181], [6.6766, 8.1579, 10.7399], [4.776, 10.1941, 10.7388], [4.7861, 10.2044, 13.6378], [6.6853, 8.1588, 13.6381], [6.9272, 12.2149, 10.7428], [5.0169, 14.2495, 10.7403], [4.9912, 14.2021, 13.6167], [6.8766, 12.1692, 13.6132], [7.1972, 16.2986, 10.7613], [5.2943, 18.3275, 10.7498], [5.0779, 18.1475, 13.6067], [7.1278, 16.2475, 13.6228], [10.4691, 4.0655, 10.743], [8.57, 6.1055, 10.7386], [8.5799, 6.108, 13.642], [10.4765, 4.0663, 13.6343], [10.7174, 8.115, 10.7454], [8.8218, 10.1739, 10.7424], [8.7785, 10.1153, 13.6252], [10.6817, 8.0885, 13.632], [10.9921, 12.1986, 10.7397], [9.0874, 14.2491, 10.7419], [9.0239, 14.1658, 13.5832], [10.9093, 12.1323, 13.5783], [11.2795, 16.2872, 10.7285], [9.374, 18.3385, 10.734], [9.4457, 18.2075, 13.5314], [11.3226, 16.2464, 13.5354], [11.5672, 20.3761, 10.7447], [4.2518, 2.0524, 10.7385], [4.3197, 2.2049, 13.5949], [11.5715, 20.4204, 13.5961], [14.5269, 4.0376, 10.7339], [12.613, 6.0886, 10.7395], [12.5699, 6.028, 13.6334], [14.4505, 3.9679, 13.6256], [14.7946, 8.1156, 10.7397], [12.8589, 10.1552, 10.7321], [12.8356, 10.0826, 13.5991], [14.693, 7.9512, 13.6176], [15.0951, 12.216, 10.7208], [13.1864, 14.2509, 10.734], [13.1632, 14.2492, 13.5419], [14.9781, 12.2385, 13.5158], [15.3733, 16.2978, 10.7423], [13.4765, 18.3335, 10.7402], [13.5193, 18.3859, 13.581], [15.4583, 16.3409, 13.5765], [15.6418, 20.3713, 10.745], [8.3154, 2.0447, 10.7438], [8.3559, 2.0852, 13.6175], [15.6877, 20.3999, 13.6198], [18.6182, 4.0382, 10.7386], [16.6892, 6.0942, 10.7379], [16.5514, 5.8634, 13.5821], [18.3933, 3.8802, 13.5937], [18.9028, 8.1429, 10.8144], [16.9873, 10.1699, 10.8106], [16.504, 10.0278, 13.777], [19.0504, 9.2483, 14.2783], [19.1916, 12.244, 10.7473], [17.29, 14.2656, 10.7415], [17.3744, 14.2943, 13.5719], [19.3762, 12.2866, 13.5925], [19.4608, 16.303, 10.7424], [17.5541, 18.3273, 10.7435], [17.5972, 18.3787, 13.616], [19.5238, 16.3506, 13.6146], [19.7046, 20.3473, 10.7373], [17.7975, 22.3872, 10.738], [17.7966, 22.3847, 13.6375], [19.7074, 20.3492, 13.6372], [2.3253, 4.1102, 10.7406], [21.0971, 10.1908, 10.7585], [21.3976, 10.4242, 13.6306], [2.5932, 4.3155, 13.5991], [2.6104, 8.1915, 10.7274], [21.3816, 14.2716, 10.7402], [21.4494, 14.3488, 13.617], [2.7283, 8.2737, 13.6275], [23.5335, 16.2977, 10.7346], [21.6205, 18.3227, 10.7397], [21.6255, 18.3288, 13.6273], [23.5496, 16.3123, 13.6338], [23.7824, 20.3345, 10.7297], [21.851, 22.373, 10.7295], [21.7857, 22.2908, 13.6225], [23.7071, 20.2722, 13.6259], [22.1162, 5.9974, 14.3094], [19.3232, 6.4818, 14.3537]]}}, "notes_on_the_results": {"doubts": ["Hop 1's Vineyard prefactor from form 3 is 0.018 THz, about a hundredfold or more from our hops' median. We haven't tested whether the harmonic approximation holds there, so the rates or diffusion that rest on it, in PBEsol, may be far off."]}}, "across [-110]": {"the hops in one period of r²SCAN's route, each in some orientation and sense": [2, 2, 3], "limiting hop": {"r²SCAN": 2, "PBEsol": 2, "RPBE": 3}, "migration barrier, eV": {"r²SCAN": 0.34, "PBEsol": 0.32, "RPBE": 0.3, "spread": "0.05 eV, or 15% of their mean size"}, "form 1 isn't on this route, whose barrier from its own lowest form is, in eV": {"r²SCAN": 0.11, "PBEsol": 0.3, "RPBE": 0.15}, "activation energy, with its formation, eV": {"r²SCAN": 1.07, "PBEsol": 1.14, "RPBE": 0.88, "spread": "0.26 eV, or 25% of their mean size"}, "rates": {"r²SCAN unstable mode, i THz": 0.9, "r²SCAN Vineyard prefactor from form 1, in the fixed cell, THz": 4.3, "prefactor in a method with another limiting hop or lowest form, from r²SCAN's vibrations of those, as used, THz": {"RPBE": 110.0}, "log10 of the passages over one such saddle each way, per second, over the number of defects in the lowest form": {"100 °C": {"r²SCAN": 8.0, "PBEsol": 8.3, "RPBE": 10.0, "spread": 2.0}, "300 °C": {"r²SCAN": 9.6, "PBEsol": 9.8, "RPBE": 11.4, "spread": 1.8}, "400 °C": {"r²SCAN": 10.1, "PBEsol": 10.3, "RPBE": 11.8, "spread": 1.7}}}, "log10 of the defect's own diffusion coefficient at 300 °C, in cm²/s": {"r²SCAN": -6.1, "PBEsol": -7.0, "RPBE": -5.5}, "log10 of δD, in cm³/s": {"100 °C": {"r²SCAN": -24.3, "PBEsol": -25.2, "RPBE": -21.4, "spread": 3.8}, "300 °C": {"r²SCAN": -19.3, "PBEsol": -19.9, "RPBE": -17.4, "spread": 2.5}, "400 °C": {"r²SCAN": -17.9, "PBEsol": -18.4, "RPBE": -16.2, "spread": 2.2}}, "limiting saddle, in r²SCAN": {"moving atoms": [{"element": "Pt", "off the straight line": 0.09, "neighbours": {"Si": "2 at 2.31", "Pt": "1 at 2.65"}, "Bader charge": -0.86}], "structure": {"elements, in order": "Si48Pt48Si48Pt97", "positions": [[2.1754, 2.0361, 6.5], [0.0, 0.0, 9.2887], [6.5263, 6.1082, 6.5], [4.3509, 4.0721, 9.2887], [6.7962, 10.1803, 6.5], [4.6207, 8.1442, 9.2887], [7.066, 14.2524, 6.5], [4.8906, 12.2163, 9.2887], [7.3359, 18.3245, 6.5], [5.1604, 16.2884, 9.2887], [10.6074, 6.1082, 6.5], [8.4319, 4.0721, 9.2887], [10.8772, 10.1803, 6.5], [8.7018, 8.1442, 9.2887], [11.1471, 14.2524, 6.5], [8.9716, 12.2163, 9.2887], [11.4169, 18.3245, 6.5], [9.2415, 16.2884, 9.2887], [6.2565, 2.0361, 6.5], [9.5113, 20.3605, 9.2887], [14.6884, 6.1082, 6.5], [12.513, 4.0721, 9.2887], [14.9583, 10.1803, 6.5], [12.7828, 8.1442, 9.2887], [15.2281, 14.2524, 6.5], [13.0527, 12.2163, 9.2887], [15.498, 18.3245, 6.5], [13.3225, 16.2884, 9.2887], [10.3375, 2.0361, 6.5], [13.5924, 20.3605, 9.2887], [18.7695, 6.1082, 6.5], [16.594, 4.0721, 9.2887], [19.0393, 10.1803, 6.5], [16.8639, 8.1442, 9.2887], [19.3092, 14.2524, 6.5], [17.1337, 12.2163, 9.2887], [19.579, 18.3245, 6.5], [17.4036, 16.2884, 9.2887], [19.8489, 22.3966, 6.5], [17.6734, 20.3605, 9.2887], [2.4453, 6.1082, 6.5], [20.9449, 8.1442, 9.2887], [2.7151, 10.1803, 6.5], [21.2147, 12.2163, 9.2887], [23.66, 18.3245, 6.5], [21.4846, 16.2884, 9.2887], [23.9299, 22.3966, 6.5], [21.7545, 20.3605, 9.2887], [20.81, 6.1082, 7.8943], [7.4708, 20.3605, 7.8943], [4.4858, 6.1082, 7.8943], [6.3914, 4.0721, 7.8943], [4.7557, 10.1803, 7.8943], [6.6613, 8.1442, 7.8943], [5.0255, 14.2524, 7.8943], [6.9311, 12.2163, 7.8943], [5.2954, 18.3245, 7.8943], [7.201, 16.2884, 7.8943], [8.5669, 6.1082, 7.8943], [10.4724, 4.0721, 7.8943], [8.8367, 10.1803, 7.8943], [10.7423, 8.1442, 7.8943], [9.1066, 14.2524, 7.8943], [11.0122, 12.2163, 7.8943], [9.3764, 18.3245, 7.8943], [11.282, 16.2884, 7.8943], [4.216, 2.0361, 7.8943], [11.5519, 20.3605, 7.8943], [12.6479, 6.1082, 7.8943], [14.5535, 4.0721, 7.8943], [12.9177, 10.1803, 7.8943], [14.8233, 8.1442, 7.8943], [13.1876, 14.2524, 7.8943], [15.0932, 12.2163, 7.8943], [13.4574, 18.3245, 7.8943], [15.363, 16.2884, 7.8943], [8.297, 2.0361, 7.8943], [15.6329, 20.3605, 7.8943], [16.7289, 6.1082, 7.8943], [18.6345, 4.0721, 7.8943], [16.9988, 10.1803, 7.8943], [18.9044, 8.1442, 7.8943], [17.2686, 14.2524, 7.8943], [19.1742, 12.2163, 7.8943], [17.5385, 18.3245, 7.8943], [19.4441, 16.2884, 7.8943], [17.8083, 22.3966, 7.8943], [19.7139, 20.3605, 7.8943], [21.0798, 10.1803, 7.8943], [2.3104, 4.0721, 7.8943], [21.3497, 14.2524, 7.8943], [2.5802, 8.1442, 7.8943], [21.6195, 18.3245, 7.8943], [23.5251, 16.2884, 7.8943], [21.8894, 22.3966, 7.8943], [23.795, 20.3605, 7.8943], [2.1524, 2.0285, 12.1739], [6.5254, 6.1159, 12.1581], [4.334, 4.0697, 14.8103], [6.8043, 10.1976, 12.1587], [4.6238, 8.1631, 14.803], [7.0616, 14.2635, 12.162], [4.9053, 12.2707, 14.8203], [7.3798, 18.3259, 12.103], [5.1759, 16.4237, 14.9178], [10.61, 6.1156, 12.1581], [8.4288, 4.0751, 14.8135], [10.8806, 10.1828, 12.1553], [8.7082, 8.1548, 14.8295], [11.1452, 14.2456, 12.1551], [8.9804, 12.2237, 14.854], [11.4197, 18.3145, 12.1604], [9.2232, 16.2896, 14.8378], [6.2532, 2.0314, 12.1574], [9.49, 20.3524, 14.8331], [14.6915, 6.1095, 12.158], [12.5166, 4.0867, 14.8329], [14.9552, 10.174, 12.155], [12.7825, 8.1508, 14.8477], [15.2227, 14.2447, 12.1558], [13.0516, 12.2102, 14.8461], [15.4967, 18.3213, 12.1606], [13.3134, 16.275, 14.8305], [10.3384, 2.0415, 12.1614], [13.5861, 20.3527, 14.8151], [18.7633, 6.0797, 12.1693], [16.5924, 4.0638, 14.8815], [19.0269, 10.1583, 12.1581], [16.8517, 8.1289, 14.8561], [19.3068, 14.2405, 12.1565], [17.1263, 12.1988, 14.8321], [19.5817, 18.3236, 12.1581], [17.3984, 16.28, 14.8175], [19.8491, 22.4062, 12.1622], [17.6755, 20.367, 14.8164], [2.4364, 6.1028, 12.1621], [20.9241, 8.1033, 14.8193], [2.7241, 10.1947, 12.1634], [21.2105, 12.201, 14.7984], [23.6822, 18.354, 12.1877], [21.4906, 16.2899, 14.8053], [23.9004, 22.3927, 12.1083], [21.7593, 20.3638, 14.8352], [0.0113, -0.0883, 14.918], [7.4857, 20.3766, 10.74], [20.8073, 6.1045, 10.757], [20.7715, 6.0357, 13.6472], [7.4505, 20.343, 13.6187], [6.3911, 4.0738, 10.7422], [4.4842, 6.1093, 10.7417], [4.4834, 6.1129, 13.5858], [6.3826, 4.0704, 13.5858], [6.6631, 8.152, 10.7417], [4.7593, 10.1876, 10.7446], [4.7756, 10.2182, 13.594], [6.6724, 8.1644, 13.5853], [6.9323, 12.2232, 10.7431], [5.0247, 14.2553, 10.756], [5.0572, 14.3412, 13.6538], [6.9482, 12.2486, 13.5961], [7.2074, 16.281, 10.7304], [5.3029, 18.3228, 10.6734], [5.3259, 18.3442, 13.379], [7.192, 16.297, 13.5982], [10.4739, 4.0769, 10.7418], [8.5659, 6.1102, 10.7414], [8.568, 6.1186, 13.5888], [10.4773, 4.0834, 13.5902], [10.742, 8.1464, 10.7411], [8.8386, 10.1838, 10.7408], [8.845, 10.1967, 13.5945], [10.7489, 8.1547, 13.5926], [11.0122, 12.214, 10.7412], [9.107, 14.2486, 10.7431], [9.1085, 14.2519, 13.5952], [11.0138, 12.2137, 13.5981], [11.2837, 16.2824, 10.7414], [9.3989, 18.3301, 10.729], [9.3669, 18.3138, 13.5849], [11.267, 16.2736, 13.5948], [11.5559, 20.3621, 10.7426], [4.2165, 2.0402, 10.742], [4.204, 2.024, 13.5839], [11.5346, 20.3458, 13.592], [14.5518, 4.0764, 10.7424], [12.6492, 6.1107, 10.7427], [12.655, 6.1216, 13.5941], [14.5631, 4.084, 13.5995], [14.8226, 8.1418, 10.7411], [12.9185, 10.1795, 10.7408], [12.92, 10.1797, 13.5944], [14.8207, 8.1391, 13.5972], [15.0936, 12.2128, 10.741], [13.1866, 14.2489, 10.7406], [13.1796, 14.2388, 13.5916], [15.0863, 12.2042, 13.5928], [15.3626, 16.2857, 10.7418], [13.4589, 18.3237, 10.7421], [13.4475, 18.3096, 13.5909], [15.3536, 16.2776, 13.5891], [15.6341, 20.362, 10.7423], [8.2986, 2.038, 10.7419], [8.29, 2.0325, 13.5869], [15.6318, 20.361, 13.5869], [18.631, 4.0698, 10.732], [16.7281, 6.1061, 10.7461], [16.7209, 6.0916, 13.6123], [18.6276, 4.0471, 13.6014], [18.8995, 8.1298, 10.7444], [16.9948, 10.1736, 10.7411], [16.9861, 10.157, 13.5963], [18.8796, 8.1067, 13.594], [19.1706, 12.2071, 10.7414], [17.2679, 14.2497, 10.7414], [17.2578, 14.2359, 13.5896], [19.1576, 12.1944, 13.5838], [19.4438, 16.2859, 10.7412], [17.5387, 18.3239, 10.7427], [17.5409, 18.3241, 13.5895], [19.4383, 16.2786, 13.5845], [19.7106, 20.3597, 10.742], [17.8088, 22.3993, 10.7433], [17.816, 22.4122, 13.5922], [19.7212, 20.3721, 13.5863], [2.3077, 4.0685, 10.7431], [21.0735, 10.1739, 10.7435], [21.0571, 10.1494, 13.5893], [2.2866, 4.0506, 13.5861], [2.5809, 8.1463, 10.7423], [21.3526, 14.2539, 10.7407], [21.3505, 14.2491, 13.5811], [2.5817, 8.1475, 13.5788], [23.5303, 16.301, 10.7473], [21.6228, 18.3244, 10.7465], [21.6219, 18.3345, 13.5868], [23.5465, 16.3216, 13.5902], [23.7857, 20.3524, 10.7376], [21.8701, 22.3924, 10.7317], [21.8929, 22.4092, 13.5968], [23.8094, 20.4023, 13.6183], [-0.9414, -1.951, 15.8974]]}}}}, "in a cell of 80 sites, which isn't used": {"effective formation energy, eV": {"r²SCAN": 0.93, "PBEsol": 0.92, "RPBE": 0.74}, "migration barrier, eV": {"along [-110]": {"r²SCAN": 0.16, "RPBE": 0.13}, "across [-110]": {"r²SCAN": 0.18, "RPBE": 0.23}}}, "in a cell of 150 sites, which isn't used": {"migration barrier, eV": {"along [-110]": {"r²SCAN": 0.05, "PBEsol": 0.14, "RPBE": 0.04}}}, "for reference, copper's adatom on (111), calculated alike": {"migration barrier, eV": {"r²SCAN": 0.05, "PBEsol": 0.05, "RPBE": 0.05}, "activation energy, with its formation, eV": {"r²SCAN": 0.94, "PBEsol": 0.99, "RPBE": 0.75}}, "run_times": ["r²SCAN relaxation of the crystal, and its stresses in each functional, in the DFT code (3 atoms): 110 s on 16 vCPUs (AMD EPYC).", "r²SCAN relaxation of the clean face in the DFT code (10 atoms): 11 s on 16 vCPUs (AMD EPYC).", "r²SCAN relaxation, 19 runs (80 to 241 atoms): 9 to 40 s each on one H100.", "r²SCAN single point, with a search for lower electronic states, in the DFT code, 25 runs (80 to 241 atoms): 31 to 99 s each on one H100.", "PBEsol single point, with a search for lower electronic states, in the DFT code, 25 runs (80 to 241 atoms): 14 to 37 s each on one H100.", "RPBE single point, with a search for lower electronic states, in the DFT code, 25 runs (80 to 241 atoms): 14 to 36 s each on one H100.", "r²SCAN vibrations in the DFT code, 3 runs (80 to 240 atoms): 59 to 200 s each on one H100.", "search for forms and paths on a learned potential, 3 runs (81 to 241 atoms): 1,214 to 7,047 s each on 16 vCPUs (AMD EPYC).", "r²SCAN single points on proposed structures in the DFT code, 6 runs (81 to 241 atoms): 16 to 65 s each on one H100.", "r²SCAN climbing-image elastic band in the DFT code, 12 runs (81 to 241 atoms): 38 to 177 s each on one H100.", "r²SCAN vibrations, for some of the atoms, in the DFT code, 51 runs (81 to 241 atoms): 300 to 1,633 s each on one H100.", "PBEsol single point, with a search for lower electronic states, in the DFT code, in which at least one calculation stopped for want of memory (240 atoms): 745 s on 16 vCPUs (Intel Xeon).", "RPBE single point, with a search for lower electronic states, in the DFT code, in which at least one calculation stopped for want of memory (240 atoms): 2,237 s on 16 vCPUs (Intel Xeon).", "r²SCAN vibrations in the DFT code, in which at least one calculation stopped for want of memory: 201 s on 16 vCPUs (Intel Xeon).", "r²SCAN vibrations, for some of the atoms, in the DFT code, in which at least one calculation stopped for want of memory, 18 runs: 165 to 2,239 s each on 16 vCPUs (AMD EPYC, Intel Xeon).", "search for forms and paths on a learned potential (241 atoms): 2,922 s on 32 vCPUs (AMD EPYC)."]}